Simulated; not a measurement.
{"formula": "Rb2BaNpO5", "space_group": "Immm", "property": "Bader charges", "method": {"name": "r²SCAN+U (U = 1 eV on Np), with Bader's analysis of the density", "program": "our DFT code", "known_error": "In our tests on over 100 crystals, our DFT code's and VASP's mean charges of an element differed by 0.01 e in the median, and by about 0.3 e at most, in perchlorates, where our DFT code's match a calculation with all the electrons."}, "notes": ["A Bader charge is not an oxidation state: in a salt it's usually smaller, and in an alloy it also counts how the atoms share the space.", "Our own script averages the atoms' charges, and gives any maximum of the density on a bond between two like atoms of a non-metal or metalloid to those atoms.", "The values leave out spin–orbit coupling.", "The remaining notes are on the crystal's structure and ground state.", "The ground state's moments on neptunium are the spins alone, without the orbital moments that spin–orbit coupling brings. The real moments on neptunium, and their order, may be quite different, or they may vanish.", "With spin–orbit coupling a gap in r²SCAN+U is usually too narrow, so it needn't be nearer the real one than the gap without.", "r²SCAN+U can choose the wrong magnetic order, or give one to a crystal that really has none."], "values": {"mean_charges_e": {"Rb": 0.84, "Ba": 1.62, "Np": 2.75, "O": -1.21}, "mean_basin_volumes_Å3": {"Rb": 26.1, "Ba": 26.7, "Np": 13.5, "O": 16.0}}, "structure": {"cell": {"a": 4.274, "b": 6.085, "c": 13.387}, "sites": [["Rb", "4i", 0, 0, 0.2795], ["Ba", "2b", 0, 0.5, 0.5], ["Np", "2d", 0.5, 0, 0.5], ["O", "2c", 0.5, 0.5, 0], ["O", "8l", 0, 0.2597, 0.1046]], "relaxed_in": "r²SCAN+U (U = 1 eV on Np)", "starting_structure": "a calculated one from the Alexandria database"}, "ground_state": {"method": "r²SCAN+U", "program": "our DFT code", "energy_above_hull_meV_per_atom": 4, "magnetic_order": "antiferromagnetic"}, "run_times": {"this_property": ["Our DFT code, r²SCAN+U single point with Bader charges (18 atoms, 120 k-points, spin-polarised): 23 s on 16 vCPUs (AMD EPYC)."]}}